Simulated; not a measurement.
{"formula": "Ba3AgAu2", "space_group": "Cmmm", "property": "optical response and colour of a metal", "method": {"name": "r²SCAN", "program": "dft", "known_error": "In our tests on 21 metals, its reflectance near 633 nm missed the measured one by 4 percentage points in the median, but by 19 to 28 in copper, TiN and AuAl₂, and in an earlier test by 38 in VN."}, "notes": ["The spectrum is that of independent particles, without local fields or spin–orbit coupling. The free electrons' damping isn't calculated, but taken as 0.1 eV. The transitions between bands are smeared by 0.1 eV, and their lifetimes, which would smooth peaks and dips, are left out.", "A reflectance is a flat surface's at normal incidence, and the colour is that of its mirror reflection in daylight. They and ε are means over polarisations. The film is free-standing and has that mean ε, and the sunlight is AM1.5G. The sphere is far smaller than the wavelength, and a value for a range is a mean over photon energy. The dip is the lowest clear local minimum from 390 to 750 nm, and its place is only rough.", "r²SCAN puts the filled d bands of Au too high, so any transitions from them begin too low, in a true metal by some tenths of an eV.", "The lowest plasmon is taken as the first energy at which ε₁ rises through zero with an ε₂ under 2, or under 5 if that zero is sharp. The strongest peak of energy loss can lie far higher. Over 8 eV ε₁ often grazes zero, so the plasmon can be many eV wide, and another zero could have counted. Its energy hasn't been tested against measurement."], "values": {"unscreened_plasma_energy_of_free_electrons_eV": 4.9, "least_unscreened_plasma_energy_over_polarisations_eV": 4.49, "polarisation_of_plasmon_and_onset": "along a", "lowest_plasmon_eV": 8.96, "interband_onset_eV": null, "reflectance_percent": {"450 nm": 42, "550 nm": 32, "633 nm": 33, "650 nm": 35}, "permittivity_at_633_nm": {"ε1": 0.24, "ε2": 6.0}, "dip_in_reflectance": {"wavelength_nm": 580, "reflectance_percent": 30}, "interband_ε2": {"0.5 eV": 10, "0.75 eV": 3.3, "1 eV": 3.6, "1.25 eV": 5.3, "1.5 eV": 6.8, "2 eV": 5.7, "3 eV": 5.2, "5 eV": 4.9}, "colour_CIELAB": {"L*": 64, "a*": 1, "b*": -10, "C*": 10}, "sunlight_absorbed_by_an_opaque_piece_percent": 49, "daylight_through_a_10_nm_film_percent": 50, "width_of_hyperbolic_range_eV": 0.0, "absorption_of_a_small_sphere_in_water_um2_per_um3": {"400 to 700 nm": 29, "700 to 1350 nm": 16}, "mean_interband_ε2_from_800_to_2500_nm": 5.0}, "structure": {"cell": {"a": 5.675, "b": 17.011, "c": 4.011}, "sites": [["Ba", "2a", 0, 0, 0], ["Ba", "4i", 0, 0.3284, 0], ["Ag", "2c", 0.5, 0, 0.5], ["Au", "4j", 0, 0.1626, 0.5]], "relaxed_in": "r²SCAN", "starting_structure": "a calculated one from the Alexandria database"}, "ground_state": {"method": "r²SCAN", "program": "dft", "energy_above_hull_meV_per_atom": 33, "magnetic_order": "none"}, "notes_on_the_results": {"notes": ["The free electrons' plasma energy is 4.90 eV (5.1 along a, 4.5 along b and 5.1 along c). The plasmon is given for light polarised along a, where the crystal conducts best. That polarisation's ε₁ first rises through zero at 1.90 eV, but with an ε₂ of 6.2 that is too damped to count as a plasmon. The lowest zero that is sharp, or has little loss, is the plasmon at 8.96 eV.", "Up to 8 eV, the mean ε₂ of the transitions between bands has local peaks of 9.3 at 2.5 eV and 6.6 at 3.8 eV. For light polarised along a, the ε₂ of the transitions between bands is already over 1 at 0.3 eV, the lowest energy that is looked at, so no onset is given. A clear window, in which it stays under 1 just above the plasmon, is looked for only where the plasmon lies under 5 eV.", "At 633 nm, by axis, ε is 0.56 + 6.1i along a, −0.18 + 5.6i along b and 0.35 + 6.3i along c.", "Between 0.5 and 5 eV, a small sphere of it in water absorbs with its most prominent peak at 3.00 eV, where its cross-section for each volume is 48 μm² per μm³ and ε is −0.65 + 4.1i for the polarisation that absorbs most. By 5 eV that cross-section has risen further, to 82. The sphere's plasmon needs ε₁ near −3.5 and a small ε₂.", "From 5.72 eV to 6.00 eV, ε₁ is negative for one polarisation and positive for another, and that is the widest of several such stretches. But to count as hyperbolic it has to be larger in size than ε₂ in both, and no such range is 0.05 eV wide. Within that stretch it comes nearest at 5.84 eV, where ε is −0.20 + 3.5i along a, 0.21 + 3.6i along b and −0.21 + 3.6i along c."]}, "run_times": {"this_property": ["r²SCAN single point with independent-particle optics (6 atoms, 320 k-points, 160-point k-mesh for the optics, 115 bands, k·p interpolation between the k-points): 85 s on 4 vCPUs (AMD EPYC)."]}}